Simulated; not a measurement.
{"material": "amorphous SiO₂/largely crystalline HfO₂ with an oxide layer of C, at 3.6×10¹⁴ cations/cm²", "family": "thinner and thicker dipole layers between amorphous silica and largely crystalline hafnia", "design": {"dopant": "C", "codopant": null, "share": 50, "cations": 4}, "added_cations_1e14_per_cm2": {"C": 3.63}, "method": "Learned potentials made this structure. NEP89 quenched the two films, and PET-MAD relaxed them, and then, with every mass set to 25 u, melted the middle of the stack at 5000 K, held it at 3200 K for 4.5 ps, cooled it to 1400 K in 9 ps and then to 100 K, and relaxed it. r²SCAN at 500 eV (PAW, Γ point, dipole correction) then relaxed it for up to 12 steps, towards 0.12 eV/Å. Atoms tagged 0 stayed where the potentials put them, and those tagged 2 moved as one body. The undoped stacks' and crystalline oxides' values were calculated beforehand in the DFT code, with the same PAW files. A threshold shift is the vacuum step of a blank, which is the same stack with a layer of HfO₂, less this stack's. In trials with C alone, at eight cations a cell, no chain of bonds joined the silica to the hafnia in 12 of 16 cells. The shift of such a cell is that of two separate faces with the oxide between them, and not of a bonded gate stack. About half of the carbon was free CO₂. The blank's layer has as many cations as this one. What HSE06 adds to the blank is taken from a blank with eight. No cell was tested for whether bonds still join the silica to the hafnia.", "check_against_measurements": "At this dose the method failed its check. With La, Al and Y, mean shifts from the blank were 0.165 V off, where predicting no shift gives 0.166, though the three came out in the measured order. From the stack with no layer, which wasn't the check's zero, they were 0.05 V off. The measured values were interpolated or scaled from other doses, and the other elements and quantities are unchecked at this one. No measured shift was compared for C.", "limits": "There is no silicon channel, gate metal or fixed charge, and the layer was put at the interface by hand. The potentials have no explicit long-range electrostatics. PET-MAD's energies favour large dipoles more than r²SCAN's do, so it probably exaggerates differences between layers. The slab's free faces can set its gap. The melt's height is fixed by an assumed volume for each oxide, which the added thickness mostly repeats.", "note": "This is one small glass. Its step scatters from glass to glass by 0.6 to 1.2 V, depending on the layer, so only the mean of many is a prediction. A state's shares are as the DFT code divides it among the atoms, and another division would give other shares.", "zero_of_the_shifts": "The blank only adds HfO₂ to HfO₂, which should shift nothing, yet its vacuum step lies 0.21 ± 0.05 V from that of the stack with no layer, for an unknown cause. So the zero of these shifts is unsure by about that much, and those from the blank were mostly more negative than the measured ones.", "r2SCAN": {"vacuum_step_hafnia_less_silica_eV": -1.912, "slab_gap_eV": 3.334, "highest_filled_state_shares": {"O": 0.95, "Si": 0.04, "Hf": 0.01, "C": 0.0}, "lowest_empty_state_shares": {"O": 0.46, "Si": 0.0, "Hf": 0.54, "C": 0.0}, "threshold_shift_V": 0.49, "largest_force_left_eV_per_angstrom": 0.109, "dopants": {"C": {"effective_coordination_number": 2.18, "oxygen_bond_angstrom": 1.188, "share_of_its_oxygens_on_Si": 0.22, "share_of_its_oxygens_on_Hf": 0.22}}, "Si_O_Si_bridges": 43, "oxygens_on_one_Si": 10, "O_O_bonds": 0}, "HSE06_on_that_structure": {"vacuum_step_hafnia_less_silica_eV": -1.988, "slab_gap_eV": 4.434}, "structure_from_the_learned_potentials": {"cell_angstrom": [10.5, 10.5, 28.0], "elements": "O Si Si Si O O O Si O O O O O O O Si O O Si Si O O Si O O Si O O Si O Si O Si O Si O O O Si O O O O O Si Si O O O Si O O O O Si O O Si O O O O O Si O Si O Si Si Si O O O O Hf O O O Hf Hf O Hf O Hf Hf O O Hf O O O O Hf O O O O Hf Hf O O O Hf O O Hf O O O O Hf O Hf Hf O O Hf Hf Hf O O O O O O O O O Hf O O Hf Hf Hf Hf O O O O Hf O O O O O O C O O C O C C O O O", "tags": "000101011001010100111011011100010111100000010000100101010111101011000101121212111112222212121112122222221121222112121211212212111121221211222111111111111111", "positions_angstrom": [[7.743, 0.365, 5.379], [9.655, 6.299, 7.997], [7.18, 1.645, 6.254], [8.393, 6.85, 10.837], [1.966, 5.513, 5.581], [2.808, 4.059, 9.475], [10.245, 7.582, 7.212], [2.562, 9.184, 10.117], [1.191, 2.647, 10.77], [6.762, 8.245, 5.184], [7.498, 1.3, 7.832], [10.117, 0.7, 10.815], [8.402, 5.485, 7.347], [8.776, 7.886, 14.323], [0.429, 5.288, 7.919], [9.753, 0.154, 12.301], [3.124, 0.401, 6.605], [3.268, 7.054, 7.343], [8.712, 8.658, 15.719], [2.352, 3.756, 10.973], [7.098, 5.879, 10.824], [9.973, 4.476, 5.627], [5.49, 5.968, 10.863], [4.919, 7.04, 11.922], [5.882, 6.712, 7.172], [9.917, 7.68, 13.156], [5.905, 9.519, 12.316], [7.059, 10.42, 9.961], [1.796, 0.036, 7.475], [5.55, 1.588, 6.054], [4.544, 6.226, 7.93], [1.953, 7.888, 10.842], [3.195, 3.532, 8.022], [9.244, 6.674, 9.496], [9.942, 0.828, 15.255], [0.624, 0.122, 16.095], [9.303, 6.569, 12.136], [1.057, 1.199, 8.369], [6.973, 10.341, 8.381], [4.412, 6.795, 5.045], [4.245, 4.676, 7.547], [9.366, 8.758, 5.193], [4.045, 2.17, 8.13], [4.967, 4.477, 11.232], [7.913, 9.271, 5.773], [8.308, 4.665, 5.95], [7.144, 5.593, 5.146], [2.264, 9.379, 8.52], [1.859, 2.938, 15.419], [2.872, 6.86, 5.765], [5.365, 10.351, 8.023], [4.814, 6.405, 9.488], [7.734, 9.245, 7.422], [4.169, 9.154, 10.46], [6.051, 6.814, 5.56], [10.244, 0.956, 13.649], [7.751, 3.126, 5.924], [7.214, 9.755, 11.416], [10.214, 9.113, 12.464], [7.235, 8.579, 16.467], [2.066, 5.096, 11.768], [1.903, 3.441, 7.009], [7.853, 8.34, 11.01], [0.908, 4.65, 6.486], [3.408, 8.673, 13.033], [4.574, 8.682, 11.963], [0.64, 10.018, 6.504], [0.274, 8.526, 6.013], [4.538, 0.976, 7.172], [0.995, 1.191, 10.074], [1.712, 7.989, 5.375], [8.138, 0.174, 12.348], [0.492, 4.09, 13.949], [2.205, 5.798, 21.134], [1.592, 3.022, 17.783], [10.178, 2.303, 20.927], [9.05, 10.433, 18.157], [2.206, 9.298, 21.137], [1.157, 6.222, 18.128], [7.126, 0.028, 17.374], [0.116, 4.538, 17.196], [6.44, 6.919, 17.446], [6.608, 1.903, 16.977], [3.672, 9.297, 22.534], [6.336, 0.554, 21.432], [7.451, 2.305, 21.135], [4.924, 5.803, 20.95], [6.336, 7.552, 21.433], [5.812, 3.963, 19.268], [4.967, 0.551, 22.907], [0.783, 7.114, 13.722], [7.782, 4.054, 22.951], [0.53, 9.509, 17.799], [0.656, 7.78, 19.18], [2.651, 4.924, 17.171], [7.449, 9.304, 21.137], [8.6, 10.324, 15.489], [3.672, 2.297, 22.534], [8.928, 2.302, 22.515], [10.221, 7.553, 22.882], [7.78, 0.555, 22.95], [10.177, 5.802, 20.927], [3.671, 5.797, 22.532], [4.923, 9.303, 20.951], [6.088, 7.624, 19.218], [8.784, 3.937, 16.778], [2.524, 7.547, 22.951], [7.045, 0.859, 19.335], [2.524, 4.047, 22.95], [4.967, 7.549, 22.908], [1.092, 0.548, 21.415], [3.578, 2.756, 18.207], [3.45, 6.516, 16.108], [1.092, 4.047, 21.412], [1.646, 4.28, 19.31], [2.523, 0.547, 22.955], [4.003, 4.959, 18.867], [8.928, 5.801, 22.515], [5.428, 2.109, 18.587], [9.821, 8.227, 16.766], [10.222, 4.049, 22.883], [5.048, 5.489, 17.212], [10.219, 0.552, 22.883], [4.967, 4.051, 22.908], [3.209, 6.82, 18.878], [4.924, 2.304, 20.951], [5.194, 10.433, 18.093], [6.596, 3.764, 8.896], [4.112, 8.794, 18.701], [1.739, 7.354, 16.649], [2.206, 2.296, 21.137], [2.403, 6.896, 12.643], [1.091, 7.548, 21.413], [8.928, 9.302, 22.515], [9.072, 1.59, 19.329], [7.451, 5.803, 21.136], [8.563, 3.229, 18.559], [7.904, 5.69, 16.941], [7.782, 7.552, 22.949], [6.336, 4.053, 21.433], [10.177, 9.302, 20.927], [0.593, 1.48, 18.656], [2.449, 9.708, 18.323], [7.772, 4.056, 14.635], [2.087, 0.16, 10.666], [3.368, 6.098, 14.266], [4.67, 3.558, 12.172], [3.54, 2.934, 11.874], [8.048, 2.945, 10.503], [7.328, 3.347, 9.692], [4.674, 8.006, 16.882], [7.066, 4.941, 14.331], [1.178, 3.517, 14.66], [5.369, 3.316, 13.116], [9.565, 2.268, 15.881], [6.417, 5.856, 14.098]]}, "structure_after_r2SCAN": {"cell_angstrom": [10.5, 10.5, 28.0], "elements": "O Si Si Si O O O Si O O O O O O O Si O O Si Si O O Si O O Si O O Si O Si O Si O Si O O O Si O O O O O Si Si O O O Si O O O O Si O O Si O O O O O Si O Si O Si Si Si O O O O Hf O O O Hf Hf O Hf O Hf Hf O O Hf O O O O Hf O O O O Hf Hf O O O Hf O O Hf O O O O Hf O Hf Hf O O Hf Hf Hf O O O O O O O O O Hf O O Hf Hf Hf Hf O O O O Hf O O O O O O C O O C O C C O O O", "tags": "000101011001010100111011011100010111100000010000100101010111101011000101121212111112222212121112122222221121222112121211212212111121221211222111111111111111", "positions_angstrom": [[7.743, 0.365, 5.379], [9.655, 6.299, 7.997], [7.18, 1.645, 6.254], [8.336, 6.801, 10.811], [1.966, 5.513, 5.581], [2.808, 4.029, 9.482], [10.245, 7.582, 7.212], [2.565, 9.225, 10.114], [1.123, 2.665, 10.75], [6.762, 8.245, 5.184], [7.498, 1.3, 7.832], [10.12, 0.633, 10.735], [8.402, 5.485, 7.347], [8.696, 7.827, 14.176], [0.429, 5.288, 7.919], [9.768, 0.08, 12.213], [3.124, 0.401, 6.605], [3.268, 7.054, 7.343], [8.711, 8.579, 15.582], [2.269, 3.788, 10.959], [7.062, 5.804, 10.803], [9.973, 4.476, 5.627], [5.458, 5.966, 10.876], [4.954, 7.077, 11.925], [5.882, 6.712, 7.172], [9.875, 7.608, 13.062], [5.865, 9.588, 12.321], [7.087, 10.379, 9.958], [1.796, 0.036, 7.475], [5.55, 1.588, 6.054], [4.544, 6.226, 7.93], [1.926, 7.943, 10.841], [3.195, 3.532, 8.022], [9.195, 6.713, 9.469], [10.04, 0.718, 15.127], [0.709, -0.04, 15.926], [9.299, 6.473, 12.06], [1.057, 1.199, 8.369], [6.973, 10.341, 8.381], [4.412, 6.795, 5.045], [4.245, 4.676, 7.547], [9.366, 8.758, 5.193], [4.045, 2.17, 8.13], [4.873, 4.515, 11.304], [7.913, 9.271, 5.773], [8.308, 4.665, 5.95], [7.144, 5.593, 5.146], [2.264, 9.379, 8.52], [2.045, 2.758, 15.323], [2.872, 6.86, 5.765], [5.365, 10.351, 8.023], [4.791, 6.397, 9.494], [7.734, 9.245, 7.422], [4.16, 9.156, 10.466], [6.051, 6.814, 5.56], [10.334, 0.868, 13.529], [7.751, 3.126, 5.924], [7.188, 9.73, 11.422], [10.186, 9.025, 12.351], [7.25, 8.553, 16.344], [1.97, 5.165, 11.681], [1.903, 3.441, 7.009], [7.746, 8.264, 11.074], [0.908, 4.65, 6.486], [3.392, 8.674, 13.041], [4.564, 8.705, 11.974], [0.64, 10.018, 6.504], [0.274, 8.526, 6.013], [4.538, 0.976, 7.172], [0.99, 1.203, 10.052], [1.712, 7.989, 5.375], [8.158, 0.132, 12.323], [0.735, 3.826, 13.729], [2.302, 5.728, 20.972], [1.67, 2.993, 17.595], [10.275, 2.233, 20.766], [9.171, 10.341, 17.985], [2.303, 9.229, 20.975], [1.126, 6.088, 18.005], [7.228, -0.006, 17.237], [0.12, 4.453, 17.042], [6.497, 6.858, 17.28], [6.752, 1.895, 16.83], [3.768, 9.227, 22.372], [6.433, 0.484, 21.271], [7.548, 2.236, 20.973], [5.02, 5.734, 20.788], [6.433, 7.482, 21.271], [5.876, 3.929, 19.116], [5.063, 0.481, 22.745], [0.732, 7.081, 13.695], [7.878, 3.984, 22.789], [0.687, 9.221, 17.533], [0.693, 7.656, 19.065], [2.639, 4.964, 17.009], [7.545, 9.234, 20.976], [8.679, 10.244, 15.357], [3.768, 2.227, 22.373], [9.025, 2.233, 22.353], [10.317, 7.483, 22.72], [7.877, 0.485, 22.788], [10.274, 5.732, 20.766], [3.767, 5.728, 22.37], [5.02, 9.233, 20.789], [6.2, 7.542, 19.061], [8.79, 3.79, 16.619], [2.62, 7.477, 22.789], [7.145, 0.794, 19.17], [2.62, 3.978, 22.788], [5.064, 7.479, 22.746], [1.188, 0.478, 21.254], [3.669, 2.788, 18.023], [3.449, 6.561, 16.02], [1.188, 3.978, 21.251], [1.712, 4.255, 19.144], [2.62, 0.477, 22.794], [4.064, 4.948, 18.731], [9.025, 5.732, 22.353], [5.504, 2.084, 18.412], [9.784, 8.027, 16.607], [10.318, 3.979, 22.721], [5.052, 5.479, 17.06], [10.316, 0.482, 22.721], [5.064, 3.981, 22.747], [3.307, 6.811, 18.752], [5.021, 2.234, 20.79], [5.268, 10.434, 17.95], [6.57, 3.67, 8.985], [4.2, 8.771, 18.577], [1.735, 7.448, 16.642], [2.303, 2.226, 20.975], [2.352, 6.924, 12.597], [1.188, 7.479, 21.251], [9.024, 9.232, 22.353], [9.207, 1.499, 19.153], [7.547, 5.733, 20.974], [8.643, 3.146, 18.429], [7.887, 5.538, 16.77], [7.878, 7.482, 22.788], [6.433, 3.983, 21.272], [10.273, 9.232, 20.766], [0.682, 1.538, 18.484], [2.52, 9.654, 18.219], [7.783, 3.95, 14.466], [2.119, 0.214, 10.653], [3.347, 6.098, 14.194], [4.558, 3.607, 12.242], [3.404, 3.019, 11.968], [8.3, 3.018, 10.391], [7.437, 3.334, 9.683], [4.738, 7.992, 16.756], [7.059, 4.856, 14.278], [1.386, 3.301, 14.507], [5.26, 3.33, 13.178], [9.696, 2.165, 15.755], [6.404, 5.79, 14.134]]}, "run_times": ["melt and quench of 2 cells with the learned potential PET-MAD, 64 runs (156 atoms): 2,138 to 4,787 s each on 4 vCPUs (AMD EPYC, Intel Xeon).", "r²SCAN relaxation, 121 runs (156 atoms): 128 to 679 s each on 16 vCPUs (AMD EPYC, Intel Xeon).", "HSE06 single point, 3 runs (156 atoms): 426 to 552 s each on 16 vCPUs (AMD EPYC)."]}